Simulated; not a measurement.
{"material": "amorphous Mg₀.₆Sr₀.₄O₀.₆₁N₀.₂₆ on GaN", "family": "amorphous insulators on GaN and silicon carbide", "design": {"channel": "GaN", "host": "Mg", "guest": "Sr", "share": 0.4, "nitrogen": 0.3}, "what": "one periodic stack of amorphous Mg₀.₆Sr₀.₄O₀.₆₁N₀.₂₆ and GaN(0001), with two interfaces", "formula": "Ga120Mg41Sr27H18N140O47", "method": "Quenched from the melt with the learned potential PET-MAD, and partly relaxed in r²SCAN with the channel's inner planes held. The barriers use this stack's line-up, HSE06 edges for the channel, and dielectric-dependent PBE0 edges for the vibrating glass. The channel is two mirrored halves, whose backs are capped with hydrogen and face each other across a gap.", "check_against_measurements": {"summary": "Barriers for holes were compared with 18 photoemission values from three groups, mostly of simple oxides on GaN. A change of insulator within one group's values was 0.63 eV off, against 1.03 eV for predicting no change, but among the metal oxides alone it was hardly better than predicting no change. Barriers for electrons failed the same check (1.6 eV off, no better than no change), and oxynitrides, the interface's own dipole and the other properties are unchecked.", "properties": {"barrier for holes": {"bar": "missed, with an error in a change of 0.63 eV, where 0.5 was allowed and predicting no change gives 1.03", "least_change_taken_as_resolved": "0.65 eV"}}, "failed": {"barrier for electrons": "an error in a change of 1.63 eV, against a bar of 0.50 and 1.60 for predicting no change"}}, "known_limit": "Against 12 measured cases on GaN and SiC, ten of this method's conduction edges were within about 0.8 eV, as often high as low. MgO's was about 3 eV too low, and that of an oxide of Al and Ti 1.5 eV too high. So a change in the barrier for electrons between insulators was no better than predicting none.", "caveats": ["By our own rule, a cell is partly crystallised if its cations' strongest Bragg peak is over half a perfect crystal's. Glassy ones have 0.15 to 0.4 of it, and some lie between.", "The hybrid's gaps of these glasses can miss those of real films by about 2 eV either way. Silica's is 9.9 eV against a measured 8.9 (Afanas'ev and Stesmans, 2000), and MgO's barriers on GaN are 2.3 eV for holes and 0.1 for electrons, against a measured 1.2 and 2.8 (Supardan and colleagues, 2019)."], "why_null": "On GaN, this method put the conduction edge about 3 eV too low for MgO, and 1.5 eV too high for an oxide of Al and Ti, so it gives no barrier for electrons for insulators like those.", "against_photoemission": "This very pair wasn't compared. In the check's MgO on GaN, the insulator's conduction edge over the channel's valence edge is 2.91 eV below one group's measured value, and the barrier for holes is 1.12 eV above one group's measured value. Nitrogen moves the valence edge, and this design may miss by another amount.", "quench_ps": 13.8, "partly_crystallised": false, "strongest_bragg_peak_of_the_cations": 0.132, "barriers_ev": {"electrons": null, "holes": -0.592}, "r2scan_gap_at_one_k_point_ev": 0.787, "largest_force_left_ev_angstrom": 0.308, "structure_from_learned_potential": {"lattice_angstrom": [[9.567, 5.524, 0.0], [-9.567, 5.524, 0.0], [0.0, 0.0, 50.616]], "sites_fractional": [["Ga", 0.0066, 0.5039, 0.5601], ["Ga", 0.1603, 0.8303, 0.5597], ["Ga", 0.0042, 0.0037, 0.5542], ["Ga", 0.1808, 0.3341, 0.5596], ["Ga", 0.3415, 0.6709, 0.5538], ["Ga", 0.3323, 0.1679, 0.5414], ["Ga", 0.4985, 0.5044, 0.5434], ["Ga", 0.6663, 0.8363, 0.5472], ["Ga", 0.5017, 0.0055, 0.5552], ["Ga", 0.6675, 0.3364, 0.5545], ["Ga", 0.8319, 0.6675, 0.5596], ["Ga", 0.8397, 0.1749, 0.5472], ["N", 0.1709, 0.6706, 0.5437], ["N", 0.3323, 0.9994, 0.5419], ["N", 0.166, 0.1703, 0.5403], ["N", 0.3298, 0.5002, 0.5403], ["N", 0.5031, 0.8418, 0.5407], ["N", 0.5023, 0.3374, 0.5398], ["N", 0.6694, 0.6705, 0.5411], ["N", 0.8352, 0.0033, 0.5414], ["N", 0.6685, 0.1697, 0.5417], ["N", 0.8367, 0.5031, 0.5436], ["N", 0.9976, 0.8325, 0.5432], ["N", 0.0114, 0.3382, 0.5437], ["Ga", 0.1654, 0.667, 0.5046], ["Ga", 0.3317, 0.9937, 0.5023], ["Ga", 0.162, 0.1676, 0.5016], ["Ga", 0.3286, 0.4996, 0.5017], ["Ga", 0.4981, 0.8337, 0.5019], ["Ga", 0.5036, 0.3345, 0.5], ["Ga", 0.6714, 0.6688, 0.5012], ["Ga", 0.8352, 0.0007, 0.5013], ["Ga", 0.6652, 0.1668, 0.5022], ["Ga", 0.8362, 0.502, 0.5047], ["Ga", 0.0004, 0.832, 0.5044], ["Ga", 0.0046, 0.3384, 0.5036], ["N", 0.0, 0.5, 0.4904], ["N", 0.1667, 0.8333, 0.4904], ["N", 0.0, 0.0, 0.4904], ["N", 0.1667, 0.3333, 0.4904], ["N", 0.3333, 0.6667, 0.4904], ["N", 0.3333, 0.1667, 0.4904], ["N", 0.5, 0.5, 0.4904], ["N", 0.6667, 0.8333, 0.4904], ["N", 0.5, 0.0, 0.4904], ["N", 0.6667, 0.3333, 0.4904], ["N", 0.8333, 0.6667, 0.4904], ["N", 0.8333, 0.1667, 0.4904], ["Ga", 0.0, 0.5, 0.4517], ["Ga", 0.1667, 0.8333, 0.4517], ["Ga", 0.0, 0.0, 0.4517], ["Ga", 0.1667, 0.3333, 0.4517], ["Ga", 0.3333, 0.6667, 0.4517], ["Ga", 0.3333, 0.1667, 0.4517], ["Ga", 0.5, 0.5, 0.4517], ["Ga", 0.6667, 0.8333, 0.4517], ["Ga", 0.5, 0.0, 0.4517], ["Ga", 0.6667, 0.3333, 0.4517], ["Ga", 0.8333, 0.6667, 0.4517], ["Ga", 0.8333, 0.1667, 0.4517], ["N", 0.1667, 0.6667, 0.4391], ["N", 0.3333, 1.0, 0.4391], ["N", 0.1667, 0.1667, 0.4391], ["N", 0.3333, 0.5, 0.4391], ["N", 0.5, 0.8333, 0.4391], ["N", 0.5, 0.3333, 0.4391], ["N", 0.6667, 0.6667, 0.4391], ["N", 0.8333, 1.0, 0.4391], ["N", 0.6667, 0.1667, 0.4391], ["N", 0.8333, 0.5, 0.4391], ["N", 0.0, 0.8333, 0.4391], ["N", 1.0, 0.3333, 0.4391], ["Ga", 0.1667, 0.6667, 0.4004], ["Ga", 0.3333, 1.0, 0.4004], ["Ga", 0.1667, 0.1667, 0.4004], ["Ga", 0.3333, 0.5, 0.4004], ["Ga", 0.5, 0.8333, 0.4004], ["Ga", 0.5, 0.3333, 0.4004], ["Ga", 0.6667, 0.6667, 0.4004], ["Ga", 0.8333, 1.0, 0.4004], ["Ga", 0.6667, 0.1667, 0.4004], ["Ga", 0.8333, 0.5, 0.4004], ["Ga", 0.0, 0.8333, 0.4004], ["Ga", 1.0, 0.3333, 0.4004], ["N", 0.0, 0.5, 0.3877], ["N", 0.1667, 0.8333, 0.3877], ["N", 0.0, 0.0, 0.3877], ["N", 0.1667, 0.3333, 0.3877], ["N", 0.3333, 0.6667, 0.3877], ["N", 0.3333, 0.1667, 0.3877], ["N", 0.5, 0.5, 0.3877], ["N", 0.6667, 0.8333, 0.3877], ["N", 0.5, 0.0, 0.3877], ["N", 0.6667, 0.3333, 0.3877], ["N", 0.8333, 0.6667, 0.3877], ["N", 0.8333, 0.1667, 0.3877], ["Ga", 0.0, 0.5, 0.3491], ["Ga", 0.1667, 0.8333, 0.3491], ["Ga", 0.0, 0.0, 0.3491], ["Ga", 0.1667, 0.3333, 0.3491], ["Ga", 0.3333, 0.6667, 0.3491], ["Ga", 0.3333, 0.1667, 0.3491], ["Ga", 0.5, 0.5, 0.3491], ["Ga", 0.6667, 0.8333, 0.3491], ["Ga", 0.5, 0.0, 0.3491], ["Ga", 0.6667, 0.3333, 0.3491], ["Ga", 0.8333, 0.6667, 0.3491], ["Ga", 0.8333, 0.1667, 0.3491], ["N", 0.1667, 0.6667, 0.3364], ["N", 0.3333, 1.0, 0.3364], ["N", 0.1667, 0.1667, 0.3364], ["N", 0.3333, 0.5, 0.3364], ["N", 0.5, 0.8333, 0.3364], ["N", 0.5, 0.3333, 0.3364], ["N", 0.6667, 0.6667, 0.3364], ["N", 0.8333, 1.0, 0.3364], ["N", 0.6667, 0.1667, 0.3364], ["N", 0.8333, 0.5, 0.3364], ["N", 0.0, 0.8333, 0.3364], ["N", 1.0, 0.3333, 0.3364], ["H", 0.3333, 1.0, 0.3163], ["H", 0.1667, 0.1667, 0.3163], ["H", 0.3333, 0.5, 0.3163], ["H", 0.5, 0.8333, 0.3163], ["H", 0.6667, 0.6667, 0.3163], ["H", 0.6667, 0.1667, 0.3163], ["H", 0.8333, 0.5, 0.3163], ["H", 0.0, 0.8333, 0.3163], ["H", 1.0, 0.3333, 0.3163], ["Ga", 0.9935, 0.4913, 0.9993], ["Ga", 0.1643, 0.8304, 0.0031], ["Ga", 0.9999, 0.9967, 0.9984], ["Ga", 0.1653, 0.3289, 0.9977], ["Ga", 0.3269, 0.6694, 0.9958], ["Ga", 0.3457, 0.1621, 0.0015], ["Ga", 0.4927, 0.499, 0.999], ["Ga", 0.6649, 0.833, 0.9982], ["Ga", 0.4979, 0.0148, 0.0025], ["Ga", 0.6438, 0.313, 0.0011], ["Ga", 0.8289, 0.6614, 0.0079], ["Ga", 0.8274, 0.1607, 0.9971], ["N", 0.1595, 0.6597, 0.0126], ["N", 0.3254, 0.9924, 0.0163], ["N", 0.1715, 0.1629, 0.0104], ["N", 0.3286, 0.5023, 0.0112], ["N", 0.4981, 0.8384, 0.0103], ["N", 0.4962, 0.3396, 0.0142], ["N", 0.662, 0.6655, 0.0119], ["N", 0.8328, 0.9965, 0.0116], ["N", 0.6719, 0.1674, 0.0148], ["N", 0.8212, 0.4883, 0.0112], ["N", 0.9953, 0.8296, 0.0136], ["N", 0.9974, 0.3262, 0.0117], ["Ga", 0.1668, 0.6651, 0.051], ["Ga", 0.3329, 0.9995, 0.0534], ["Ga", 0.1675, 0.1669, 0.0503], ["Ga", 0.3317, 0.5003, 0.0501], ["Ga", 0.499, 0.8335, 0.0502], ["Ga", 0.4997, 0.3348, 0.0521], ["Ga", 0.6634, 0.6667, 0.0519], ["Ga", 0.8332, 0.0002, 0.0503], ["Ga", 0.6686, 0.1666, 0.0523], ["Ga", 0.8325, 0.4961, 0.0518], ["Ga", 0.0016, 0.8356, 0.0525], ["Ga", 0.9996, 0.3314, 0.0503], ["N", 0.0, 0.5, 0.064], ["N", 0.1667, 0.8333, 0.064], ["N", 0.0, 0.0, 0.064], ["N", 0.1667, 0.3333, 0.064], ["N", 0.3333, 0.6667, 0.064], ["N", 0.3333, 0.1667, 0.064], ["N", 0.5, 0.5, 0.064], ["N", 0.6667, 0.8333, 0.064], ["N", 0.5, 0.0, 0.064], ["N", 0.6667, 0.3333, 0.064], ["N", 0.8333, 0.6667, 0.064], ["N", 0.8333, 0.1667, 0.064], ["Ga", 0.0, 0.5, 0.1026], ["Ga", 0.1667, 0.8333, 0.1026], ["Ga", 0.0, 0.0, 0.1026], ["Ga", 0.1667, 0.3333, 0.1026], ["Ga", 0.3333, 0.6667, 0.1026], ["Ga", 0.3333, 0.1667, 0.1026], ["Ga", 0.5, 0.5, 0.1026], ["Ga", 0.6667, 0.8333, 0.1026], ["Ga", 0.5, 0.0, 0.1026], ["Ga", 0.6667, 0.3333, 0.1026], ["Ga", 0.8333, 0.6667, 0.1026], ["Ga", 0.8333, 0.1667, 0.1026], ["N", 0.1667, 0.6667, 0.1153], ["N", 0.3333, 1.0, 0.1153], ["N", 0.1667, 0.1667, 0.1153], ["N", 0.3333, 0.5, 0.1153], ["N", 0.5, 0.8333, 0.1153], ["N", 0.5, 0.3333, 0.1153], ["N", 0.6667, 0.6667, 0.1153], ["N", 0.8333, 1.0, 0.1153], ["N", 0.6667, 0.1667, 0.1153], ["N", 0.8333, 0.5, 0.1153], ["N", 0.0, 0.8333, 0.1153], ["N", 1.0, 0.3333, 0.1153], ["Ga", 0.1667, 0.6667, 0.1539], ["Ga", 0.3333, 1.0, 0.1539], ["Ga", 0.1667, 0.1667, 0.1539], ["Ga", 0.3333, 0.5, 0.1539], ["Ga", 0.5, 0.8333, 0.1539], ["Ga", 0.5, 0.3333, 0.1539], ["Ga", 0.6667, 0.6667, 0.1539], ["Ga", 0.8333, 1.0, 0.1539], ["Ga", 0.6667, 0.1667, 0.1539], ["Ga", 0.8333, 0.5, 0.1539], ["Ga", 0.0, 0.8333, 0.1539], ["Ga", 1.0, 0.3333, 0.1539], ["N", 0.0, 0.5, 0.1666], ["N", 0.1667, 0.8333, 0.1666], ["N", 0.0, 0.0, 0.1666], ["N", 0.1667, 0.3333, 0.1666], ["N", 0.3333, 0.6667, 0.1666], ["N", 0.3333, 0.1667, 0.1666], ["N", 0.5, 0.5, 0.1666], ["N", 0.6667, 0.8333, 0.1666], ["N", 0.5, 0.0, 0.1666], ["N", 0.6667, 0.3333, 0.1666], ["N", 0.8333, 0.6667, 0.1666], ["N", 0.8333, 0.1667, 0.1666], ["Ga", 0.0, 0.5, 0.2052], ["Ga", 0.1667, 0.8333, 0.2052], ["Ga", 0.0, 0.0, 0.2052], ["Ga", 0.1667, 0.3333, 0.2052], ["Ga", 0.3333, 0.6667, 0.2052], ["Ga", 0.3333, 0.1667, 0.2052], ["Ga", 0.5, 0.5, 0.2052], ["Ga", 0.6667, 0.8333, 0.2052], ["Ga", 0.5, 0.0, 0.2052], ["Ga", 0.6667, 0.3333, 0.2052], ["Ga", 0.8333, 0.6667, 0.2052], ["Ga", 0.8333, 0.1667, 0.2052], ["N", 0.1667, 0.6667, 0.2179], ["N", 0.3333, 1.0, 0.2179], ["N", 0.1667, 0.1667, 0.2179], ["N", 0.3333, 0.5, 0.2179], ["N", 0.5, 0.8333, 0.2179], ["N", 0.5, 0.3333, 0.2179], ["N", 0.6667, 0.6667, 0.2179], ["N", 0.8333, 1.0, 0.2179], ["N", 0.6667, 0.1667, 0.2179], ["N", 0.8333, 0.5, 0.2179], ["N", 0.0, 0.8333, 0.2179], ["N", 1.0, 0.3333, 0.2179], ["H", 0.3333, 1.0, 0.238], ["H", 0.1667, 0.1667, 0.238], ["H", 0.3333, 0.5, 0.238], ["H", 0.5, 0.8333, 0.238], ["H", 0.6667, 0.6667, 0.238], ["H", 0.6667, 0.1667, 0.238], ["H", 0.8333, 0.5, 0.238], ["H", 0.0, 0.8333, 0.238], ["H", 1.0, 0.3333, 0.238], ["N", 0.2679, 0.6693, 0.6348], ["N", 0.5492, 0.4953, 0.6737], ["O", 0.3158, 0.4712, 0.7743], ["O", 0.4879, 0.4933, 0.9625], ["Mg", 0.8268, 0.7446, 0.8187], ["Mg", 0.6761, 0.1233, 0.8376], ["Mg", 0.404, 0.4115, 0.8837], ["O", 0.9141, 0.794, 0.7038], ["Mg", 0.7841, 0.8562, 0.7179], ["Mg", 0.0913, 0.6827, 0.6209], ["Mg", 0.0327, 0.8731, 0.739], ["Sr", 0.894, 0.2142, 0.7765], ["Mg", 0.0362, 0.1866, 0.6125], ["Mg", 0.2167, 0.8355, 0.7716], ["Mg", 0.1231, 0.9898, 0.7927], ["N", 0.3238, 0.6849, 0.9583], ["Sr", 0.4657, 0.6564, 0.6984], ["Mg", 0.2037, 0.5597, 0.7734], ["N", 0.6165, 0.5958, 0.8868], ["Sr", 0.2891, 0.3333, 0.6629], ["Mg", 0.8289, 0.9865, 0.9484], ["O", 0.6309, 0.3251, 0.5898], ["N", 0.3612, 0.909, 0.6907], ["Mg", 0.9768, 0.6515, 0.7004], ["Mg", 0.26, 0.7667, 0.7222], ["Mg", 0.8087, 0.9858, 0.6533], ["Sr", 0.7528, 0.1081, 0.8961], ["N", 0.5093, 0.555, 0.6511], ["O", 0.1796, 0.8524, 0.9672], ["O", 0.6178, 0.7149, 0.7405], ["Sr", 0.3165, 0.4016, 0.818], ["Sr", 0.4928, 0.727, 0.8905], ["O", 0.711, 0.9378, 0.6922], ["Mg", 0.9858, 0.3259, 0.9497], ["O", 0.4281, 0.246, 0.8856], ["O", 0.2112, 0.6056, 0.699], ["Sr", 0.2811, 0.1281, 0.8482], ["O", 0.1435, 0.162, 0.8052], ["O", 0.9144, 0.92, 0.8409], ["O", 0.3265, 0.755, 0.7584], ["Mg", 0.0207, 0.1338, 0.8361], ["Mg", 0.4728, 0.5197, 0.7511], ["Sr", 0.4473, 0.2974, 0.9361], ["O", 0.6847, 0.3708, 0.934], ["Mg", 0.9624, 0.8566, 0.6068], ["Mg", 0.559, 0.9632, 0.675], ["O", 0.7564, 0.2803, 0.8624], ["Mg", 0.814, 0.4806, 0.6029], ["O", 0.6038, 0.9104, 0.6406], ["Sr", 0.8681, 0.802, 0.8837], ["O", 0.2532, 0.0572, 0.9268], ["O", 0.6629, 0.1405, 0.7511], ["N", 0.0074, 0.4973, 0.5974], ["Mg", 0.175, 0.7587, 0.895], ["O", 0.412, 0.2126, 0.6406], ["N", 0.9267, 0.1935, 0.644], ["Sr", 0.4378, 0.1009, 0.7281], ["O", 0.9898, 0.4926, 0.963], ["Sr", 0.6506, 0.4226, 0.8563], ["Mg", 0.4049, 0.0911, 0.6709], ["Mg", 0.7611, 0.7775, 0.769], ["Mg", 0.3536, 0.8261, 0.605], ["N", 0.2294, 0.3413, 0.596], ["Sr", 0.1093, 0.1793, 0.9142], ["O", 0.9847, 0.9727, 0.9624], ["Sr", 0.7846, 0.6586, 0.6529], ["Sr", 0.8105, 0.4846, 0.7509], ["O", 0.8964, 0.4487, 0.7053], ["O", 0.3906, 0.6784, 0.5888], ["O", 0.0423, 0.7025, 0.6618], ["Sr", 0.1916, 0.2363, 0.7465], ["O", 0.8526, 0.1397, 0.824], ["Sr", 0.487, 0.2, 0.7866], ["Mg", 0.069, 0.4578, 0.719], ["O", 0.537, 0.0399, 0.8094], ["N", 0.5035, 0.9975, 0.9236], ["Mg", 0.5993, 0.3372, 0.6593], ["O", 0.0711, 0.7148, 0.7354], ["O", 0.9039, 0.942, 0.7498], ["N", 0.4873, 0.1546, 0.9754], ["O", 0.5429, 0.3742, 0.7445], ["N", 0.1696, 0.8539, 0.5971], ["Mg", 0.7457, 0.9315, 0.832], ["Sr", 0.3214, 0.1082, 0.6001], ["Mg", 0.3531, 0.9907, 0.9503], ["O", 0.6136, 0.9366, 0.8577], ["Mg", 0.5097, 0.8528, 0.9494], ["O", 0.9928, 0.3273, 0.9103], ["Sr", 0.9768, 0.4075, 0.8383], ["Sr", 0.9659, 0.4262, 0.6558], ["Mg", 0.3837, 0.0571, 0.8985], ["N", 0.8047, 0.1508, 0.96], ["Sr", 0.5198, 0.4648, 0.6057], ["Mg", 0.1303, 0.6724, 0.9508], ["O", 0.6606, 0.8179, 0.9608], ["N", 0.1632, 0.6165, 0.8673], ["Sr", 0.882, 0.4666, 0.9065], ["Sr", 0.0908, 0.9435, 0.6743], ["Sr", 0.3765, 0.8505, 0.8368], ["N", 0.0013, 0.4736, 0.7865], ["Mg", 0.2092, 0.5172, 0.6057], ["N", 0.0118, 0.7208, 0.9184], ["Mg", 0.9793, 0.6363, 0.8005], ["Mg", 0.4728, 0.7105, 0.6351], ["Sr", 0.567, 0.9038, 0.7725], ["O", 0.3374, 0.1865, 0.6947], ["O", 0.1614, 0.3288, 0.9607], ["Sr", 0.708, 0.62, 0.9387], ["Sr", 0.6817, 0.1541, 0.6223], ["O", 0.3495, 0.4407, 0.7189], ["O", 0.7656, 0.4321, 0.6395], ["O", 0.4741, 0.3179, 0.8232], ["O", 0.2565, 0.9197, 0.8703], ["O", 0.8433, 0.6719, 0.7824], ["Mg", 0.2368, 0.732, 0.6693], ["N", 0.8007, 0.6591, 0.5963], ["O", 0.3166, 0.4696, 0.91], ["Sr", 0.7915, 0.1833, 0.7091], ["O", 0.9231, 0.9007, 0.6427], ["N", 0.2293, 0.015, 0.7572], ["O", 0.6904, 0.8065, 0.8021], ["Mg", 0.1588, 0.4417, 0.8865], ["O", 0.8663, 0.9788, 0.9105], ["O", 0.0082, 0.2789, 0.7334], ["N", 0.1744, 0.2912, 0.8614], ["O", 0.0104, 0.031, 0.5896], ["O", 0.8891, 0.6235, 0.8378], ["O", 0.4898, 0.0092, 0.5911], ["Mg", 0.4751, 0.379, 0.7081], ["Mg", 0.3231, 0.5071, 0.9479], ["Mg", 0.0894, 0.7489, 0.8469], ["O", 0.6087, 0.1677, 0.6723], ["Mg", 0.0772, 0.8977, 0.941], ["Mg", 0.6485, 0.1866, 0.9481], ["N", 0.1548, 0.8326, 0.8096]]}, "structure_after_r2scan": {"lattice_angstrom": [[9.567, 5.524, 0.0], [-9.567, 5.524, 0.0], [0.0, 0.0, 50.616]], "sites_fractional": [["Ga", 0.012, 0.501, 0.5604], ["Ga", 0.1644, 0.832, 0.5598], ["Ga", 0.0064, 0.0053, 0.5548], ["Ga", 0.18, 0.3368, 0.5594], ["Ga", 0.3468, 0.6734, 0.5535], ["Ga", 0.334, 0.1686, 0.5419], ["Ga", 0.4994, 0.5028, 0.544], ["Ga", 0.6719, 0.8412, 0.5485], ["Ga", 0.5097, 0.0112, 0.5549], ["Ga", 0.6717, 0.3347, 0.5546], ["Ga", 0.8373, 0.6695, 0.559], ["Ga", 0.8425, 0.1713, 0.5618], ["N", 0.1753, 0.6725, 0.5437], ["N", 0.3349, 0.0004, 0.542], ["N", 0.169, 0.1721, 0.5404], ["N", 0.3335, 0.5026, 0.5401], ["N", 0.5069, 0.844, 0.5406], ["N", 0.5051, 0.3371, 0.5398], ["N", 0.6703, 0.6703, 0.5415], ["N", 0.8406, 0.0042, 0.5416], ["N", 0.6732, 0.1721, 0.5418], ["N", 0.8404, 0.5042, 0.5436], ["N", 0.0026, 0.8345, 0.5431], ["N", 0.0111, 0.3368, 0.5441], ["Ga", 0.1652, 0.6661, 0.5049], ["Ga", 0.3326, 0.9937, 0.5028], ["Ga", 0.1617, 0.1678, 0.5021], ["Ga", 0.328, 0.4992, 0.502], ["Ga", 0.4998, 0.8345, 0.5023], ["Ga", 0.5042, 0.3344, 0.5005], ["Ga", 0.6717, 0.67, 0.5019], ["Ga", 0.8359, 0.0037, 0.5032], ["Ga", 0.6692, 0.1675, 0.5039], ["Ga", 0.8366, 0.5014, 0.505], ["Ga", 0.0008, 0.8332, 0.5046], ["Ga", 0.0008, 0.3346, 0.5057], ["N", 0.0, 0.5, 0.4904], ["N", 0.1667, 0.8333, 0.4904], ["N", 0.0, 0.0, 0.4904], ["N", 0.1667, 0.3333, 0.4904], ["N", 0.3333, 0.6667, 0.4904], ["N", 0.3333, 0.1667, 0.4904], ["N", 0.5, 0.5, 0.4904], ["N", 0.6667, 0.8333, 0.4904], ["N", 0.5, 0.0, 0.4904], ["N", 0.6667, 0.3333, 0.4904], ["N", 0.8333, 0.6667, 0.4904], ["N", 0.8333, 0.1667, 0.4904], ["Ga", 0.0, 0.5, 0.4517], ["Ga", 0.1667, 0.8333, 0.4517], ["Ga", 0.0, 0.0, 0.4517], ["Ga", 0.1667, 0.3333, 0.4517], ["Ga", 0.3333, 0.6667, 0.4517], ["Ga", 0.3333, 0.1667, 0.4517], ["Ga", 0.5, 0.5, 0.4517], ["Ga", 0.6667, 0.8333, 0.4517], ["Ga", 0.5, 0.0, 0.4517], ["Ga", 0.6667, 0.3333, 0.4517], ["Ga", 0.8333, 0.6667, 0.4517], ["Ga", 0.8333, 0.1667, 0.4517], ["N", 0.1667, 0.6667, 0.4391], ["N", 0.3333, 1.0, 0.4391], ["N", 0.1667, 0.1667, 0.4391], ["N", 0.3333, 0.5, 0.4391], ["N", 0.5, 0.8333, 0.4391], ["N", 0.5, 0.3333, 0.4391], ["N", 0.6667, 0.6667, 0.4391], ["N", 0.8333, 1.0, 0.4391], ["N", 0.6667, 0.1667, 0.4391], ["N", 0.8333, 0.5, 0.4391], ["N", 0.0, 0.8333, 0.4391], ["N", 1.0, 0.3333, 0.4391], ["Ga", 0.1667, 0.6667, 0.4004], ["Ga", 0.3333, 1.0, 0.4004], ["Ga", 0.1667, 0.1667, 0.4004], ["Ga", 0.3333, 0.5, 0.4004], ["Ga", 0.5, 0.8333, 0.4004], ["Ga", 0.5, 0.3333, 0.4004], ["Ga", 0.6667, 0.6667, 0.4004], ["Ga", 0.8333, 1.0, 0.4004], ["Ga", 0.6667, 0.1667, 0.4004], ["Ga", 0.8333, 0.5, 0.4004], ["Ga", 0.0, 0.8333, 0.4004], ["Ga", 1.0, 0.3333, 0.4004], ["N", 0.0, 0.5, 0.3877], ["N", 0.1667, 0.8333, 0.3877], ["N", 0.0, 0.0, 0.3877], ["N", 0.1667, 0.3333, 0.3877], ["N", 0.3333, 0.6667, 0.3877], ["N", 0.3333, 0.1667, 0.3877], ["N", 0.5, 0.5, 0.3877], ["N", 0.6667, 0.8333, 0.3877], ["N", 0.5, 0.0, 0.3877], ["N", 0.6667, 0.3333, 0.3877], ["N", 0.8333, 0.6667, 0.3877], ["N", 0.8333, 0.1667, 0.3877], ["Ga", 0.0, 0.5, 0.3491], ["Ga", 0.1667, 0.8333, 0.3491], ["Ga", 0.0, 0.0, 0.3491], ["Ga", 0.1667, 0.3333, 0.3491], ["Ga", 0.3333, 0.6667, 0.3491], ["Ga", 0.3333, 0.1667, 0.3491], ["Ga", 0.5, 0.5, 0.3491], ["Ga", 0.6667, 0.8333, 0.3491], ["Ga", 0.5, 0.0, 0.3491], ["Ga", 0.6667, 0.3333, 0.3491], ["Ga", 0.8333, 0.6667, 0.3491], ["Ga", 0.8333, 0.1667, 0.3491], ["N", 0.1667, 0.6667, 0.3364], ["N", 0.3333, 1.0, 0.3364], ["N", 0.1667, 0.1667, 0.3364], ["N", 0.3333, 0.5, 0.3364], ["N", 0.5, 0.8333, 0.3364], ["N", 0.5, 0.3333, 0.3364], ["N", 0.6667, 0.6667, 0.3364], ["N", 0.8333, 1.0, 0.3364], ["N", 0.6667, 0.1667, 0.3364], ["N", 0.8333, 0.5, 0.3364], ["N", 0.0, 0.8333, 0.3364], ["N", 1.0, 0.3333, 0.3364], ["H", 0.3333, 1.0, 0.3163], ["H", 0.1667, 0.1667, 0.3163], ["H", 0.3333, 0.5, 0.3163], ["H", 0.5, 0.8333, 0.3163], ["H", 0.6667, 0.6667, 0.3163], ["H", 0.6667, 0.1667, 0.3163], ["H", 0.8333, 0.5, 0.3163], ["H", 0.0, 0.8333, 0.3163], ["H", 1.0, 0.3333, 0.3163], ["Ga", 0.9943, 0.4893, 0.9983], ["Ga", 0.164, 0.8268, 0.0025], ["Ga", 0.9991, 0.9927, 0.9983], ["Ga", 0.1641, 0.3255, 0.9989], ["Ga", 0.3271, 0.665, 0.9956], ["Ga", 0.3446, 0.1583, 0.001], ["Ga", 0.4918, 0.4952, 0.9995], ["Ga", 0.6635, 0.8314, 0.9983], ["Ga", 0.4955, 0.012, 0.0018], ["Ga", 0.6438, 0.3115, 0.9995], ["Ga", 0.8285, 0.6599, 0.0071], ["Ga", 0.826, 0.1583, 0.9971], ["N", 0.1592, 0.6567, 0.0124], ["N", 0.3236, 0.9889, 0.0163], ["N", 0.1702, 0.1588, 0.0109], ["N", 0.3283, 0.4992, 0.0119], ["N", 0.497, 0.8365, 0.0104], ["N", 0.4964, 0.3353, 0.0141], ["N", 0.6614, 0.6636, 0.0121], ["N", 0.8326, 0.9943, 0.0117], ["N", 0.6698, 0.1655, 0.0145], ["N", 0.8221, 0.4871, 0.0106], ["N", 0.996, 0.8267, 0.0136], ["N", 0.9958, 0.3246, 0.0119], ["Ga", 0.1666, 0.6647, 0.0506], ["Ga", 0.3326, 0.9992, 0.0531], ["Ga", 0.1675, 0.166, 0.0502], ["Ga", 0.3316, 0.5001, 0.0503], ["Ga", 0.4987, 0.8336, 0.05], ["Ga", 0.4998, 0.3341, 0.0518], ["Ga", 0.6638, 0.6666, 0.0516], ["Ga", 0.8332, 0.0, 0.0502], ["Ga", 0.6683, 0.1666, 0.0519], ["Ga", 0.8324, 0.4958, 0.0512], ["Ga", 0.0015, 0.8351, 0.0521], ["Ga", 0.9992, 0.3314, 0.0502], ["N", 0.0, 0.5, 0.064], ["N", 0.1667, 0.8333, 0.064], ["N", 0.0, 0.0, 0.064], ["N", 0.1667, 0.3333, 0.064], ["N", 0.3333, 0.6667, 0.064], ["N", 0.3333, 0.1667, 0.064], ["N", 0.5, 0.5, 0.064], ["N", 0.6667, 0.8333, 0.064], ["N", 0.5, 0.0, 0.064], ["N", 0.6667, 0.3333, 0.064], ["N", 0.8333, 0.6667, 0.064], ["N", 0.8333, 0.1667, 0.064], ["Ga", 0.0, 0.5, 0.1026], ["Ga", 0.1667, 0.8333, 0.1026], ["Ga", 0.0, 0.0, 0.1026], ["Ga", 0.1667, 0.3333, 0.1026], ["Ga", 0.3333, 0.6667, 0.1026], ["Ga", 0.3333, 0.1667, 0.1026], ["Ga", 0.5, 0.5, 0.1026], ["Ga", 0.6667, 0.8333, 0.1026], ["Ga", 0.5, 0.0, 0.1026], ["Ga", 0.6667, 0.3333, 0.1026], ["Ga", 0.8333, 0.6667, 0.1026], ["Ga", 0.8333, 0.1667, 0.1026], ["N", 0.1667, 0.6667, 0.1153], ["N", 0.3333, 1.0, 0.1153], ["N", 0.1667, 0.1667, 0.1153], ["N", 0.3333, 0.5, 0.1153], ["N", 0.5, 0.8333, 0.1153], ["N", 0.5, 0.3333, 0.1153], ["N", 0.6667, 0.6667, 0.1153], ["N", 0.8333, 1.0, 0.1153], ["N", 0.6667, 0.1667, 0.1153], ["N", 0.8333, 0.5, 0.1153], ["N", 0.0, 0.8333, 0.1153], ["N", 1.0, 0.3333, 0.1153], ["Ga", 0.1667, 0.6667, 0.1539], ["Ga", 0.3333, 1.0, 0.1539], ["Ga", 0.1667, 0.1667, 0.1539], ["Ga", 0.3333, 0.5, 0.1539], ["Ga", 0.5, 0.8333, 0.1539], ["Ga", 0.5, 0.3333, 0.1539], ["Ga", 0.6667, 0.6667, 0.1539], ["Ga", 0.8333, 1.0, 0.1539], ["Ga", 0.6667, 0.1667, 0.1539], ["Ga", 0.8333, 0.5, 0.1539], ["Ga", 0.0, 0.8333, 0.1539], ["Ga", 1.0, 0.3333, 0.1539], ["N", 0.0, 0.5, 0.1666], ["N", 0.1667, 0.8333, 0.1666], ["N", 0.0, 0.0, 0.1666], ["N", 0.1667, 0.3333, 0.1666], ["N", 0.3333, 0.6667, 0.1666], ["N", 0.3333, 0.1667, 0.1666], ["N", 0.5, 0.5, 0.1666], ["N", 0.6667, 0.8333, 0.1666], ["N", 0.5, 0.0, 0.1666], ["N", 0.6667, 0.3333, 0.1666], ["N", 0.8333, 0.6667, 0.1666], ["N", 0.8333, 0.1667, 0.1666], ["Ga", 0.0, 0.5, 0.2052], ["Ga", 0.1667, 0.8333, 0.2052], ["Ga", 0.0, 0.0, 0.2052], ["Ga", 0.1667, 0.3333, 0.2052], ["Ga", 0.3333, 0.6667, 0.2052], ["Ga", 0.3333, 0.1667, 0.2052], ["Ga", 0.5, 0.5, 0.2052], ["Ga", 0.6667, 0.8333, 0.2052], ["Ga", 0.5, 0.0, 0.2052], ["Ga", 0.6667, 0.3333, 0.2052], ["Ga", 0.8333, 0.6667, 0.2052], ["Ga", 0.8333, 0.1667, 0.2052], ["N", 0.1667, 0.6667, 0.2179], ["N", 0.3333, 1.0, 0.2179], ["N", 0.1667, 0.1667, 0.2179], ["N", 0.3333, 0.5, 0.2179], ["N", 0.5, 0.8333, 0.2179], ["N", 0.5, 0.3333, 0.2179], ["N", 0.6667, 0.6667, 0.2179], ["N", 0.8333, 1.0, 0.2179], ["N", 0.6667, 0.1667, 0.2179], ["N", 0.8333, 0.5, 0.2179], ["N", 0.0, 0.8333, 0.2179], ["N", 1.0, 0.3333, 0.2179], ["H", 0.3333, 1.0, 0.238], ["H", 0.1667, 0.1667, 0.238], ["H", 0.3333, 0.5, 0.238], ["H", 0.5, 0.8333, 0.238], ["H", 0.6667, 0.6667, 0.238], ["H", 0.6667, 0.1667, 0.238], ["H", 0.8333, 0.5, 0.238], ["H", 0.0, 0.8333, 0.238], ["H", 1.0, 0.3333, 0.238], ["N", 0.2872, 0.6816, 0.6347], ["N", 0.5568, 0.4929, 0.6722], ["O", 0.3534, 0.4892, 0.7745], ["O", 0.4841, 0.4847, 0.9635], ["Mg", 0.8049, 0.6862, 0.8184], ["Mg", 0.6845, 0.1103, 0.8367], ["Mg", 0.3998, 0.3951, 0.8828], ["O", 0.9565, 0.8077, 0.7059], ["Mg", 0.8227, 0.8644, 0.7203], ["Mg", 0.1063, 0.6887, 0.6221], ["Mg", 0.0825, 0.8896, 0.7382], ["Sr", 0.9589, 0.2543, 0.7807], ["Mg", 0.0359, 0.1934, 0.6099], ["Mg", 0.2692, 0.8803, 0.7739], ["Mg", 0.1095, 0.9978, 0.7872], ["N", 0.3253, 0.6738, 0.9582], ["Sr", 0.5011, 0.6709, 0.6962], ["Mg", 0.2582, 0.5943, 0.7743], ["N", 0.607, 0.5786, 0.8889], ["Sr", 0.2974, 0.3355, 0.6574], ["Mg", 0.8289, 0.9802, 0.9485], ["O", 0.6368, 0.3345, 0.59], ["N", 0.391, 0.9204, 0.6924], ["Mg", 0.0278, 0.6604, 0.7031], ["Mg", 0.3006, 0.7841, 0.7246], ["Mg", 0.8346, 0.9973, 0.6545], ["Sr", 0.754, 0.0974, 0.895], ["N", 0.5268, 0.5664, 0.6493], ["O", 0.1812, 0.8442, 0.9666], ["O", 0.6564, 0.7202, 0.74], ["Sr", 0.3204, 0.4198, 0.8188], ["Sr", 0.4856, 0.7244, 0.8865], ["O", 0.7434, 0.9492, 0.6949], ["Mg", 0.9895, 0.3143, 0.9496], ["O", 0.4329, 0.2326, 0.8843], ["O", 0.2413, 0.6274, 0.7003], ["Sr", 0.2963, 0.1351, 0.8435], ["O", 0.1424, 0.176, 0.8024], ["O", 0.9463, 0.9166, 0.8432], ["O", 0.3775, 0.7929, 0.7615], ["Mg", 0.0311, 0.1393, 0.8357], ["Mg", 0.499, 0.5338, 0.7494], ["Sr", 0.4412, 0.2918, 0.9345], ["O", 0.6812, 0.3677, 0.9379], ["Mg", 0.9722, 0.8576, 0.6071], ["Mg", 0.589, 0.9825, 0.6772], ["O", 0.7666, 0.2703, 0.8615], ["Mg", 0.825, 0.4886, 0.6028], ["O", 0.6282, 0.925, 0.6429], ["Sr", 0.8593, 0.7764, 0.8846], ["O", 0.2486, 0.0485, 0.9263], ["O", 0.7052, 0.1879, 0.754], ["N", 0.0211, 0.5079, 0.598], ["Mg", 0.1643, 0.7381, 0.8893], ["O", 0.4194, 0.199, 0.6411], ["N", 0.9685, 0.206, 0.6471], ["Sr", 0.4713, 0.1232, 0.7278], ["O", 0.9952, 0.4872, 0.9619], ["Sr", 0.65, 0.4046, 0.8597], ["Mg", 0.4214, 0.0951, 0.6724], ["Mg", 0.7845, 0.7592, 0.7702], ["Mg", 0.3596, 0.8297, 0.604], ["N", 0.2371, 0.349, 0.5956], ["Sr", 0.1071, 0.1592, 0.9099], ["O", 0.9783, 0.9552, 0.9629], ["Sr", 0.8003, 0.659, 0.6559], ["Sr", 0.8047, 0.4597, 0.7467], ["O", 0.9428, 0.4549, 0.7064], ["O", 0.4049, 0.6843, 0.5882], ["O", 0.065, 0.7084, 0.6631], ["Sr", 0.2318, 0.2526, 0.7482], ["O", 0.8513, 0.1132, 0.8214], ["Sr", 0.5173, 0.2284, 0.787], ["Mg", 0.1271, 0.4549, 0.7172], ["O", 0.5321, 0.0423, 0.8104], ["N", 0.5014, 0.9917, 0.9231], ["Mg", 0.6078, 0.3388, 0.6576], ["O", 0.1121, 0.7285, 0.7398], ["O", 0.9466, 0.9287, 0.7564], ["N", 0.4818, 0.1458, 0.9751], ["O", 0.5509, 0.3794, 0.7412], ["N", 0.1769, 0.8555, 0.5973], ["Mg", 0.7657, 0.9151, 0.8328], ["Sr", 0.3295, 0.1148, 0.5998], ["Mg", 0.3514, 0.9858, 0.9493], ["O", 0.6248, 0.9248, 0.8565], ["Mg", 0.5061, 0.8427, 0.9478], ["O", 0.9945, 0.3165, 0.9104], ["Sr", 0.9978, 0.4561, 0.8423], ["Sr", 0.9775, 0.4293, 0.6563], ["Mg", 0.3703, 0.0415, 0.897], ["N", 0.8026, 0.1452, 0.9601], ["Sr", 0.5418, 0.4985, 0.6035], ["Mg", 0.1394, 0.668, 0.9486], ["O", 0.6584, 0.8151, 0.9614], ["N", 0.2287, 0.6183, 0.8707], ["Sr", 0.8794, 0.4555, 0.9122], ["Sr", 0.1103, 0.9553, 0.6728], ["Sr", 0.3533, 0.8333, 0.8348], ["N", 0.0777, 0.5034, 0.7953], ["Mg", 0.223, 0.5254, 0.6058], ["N", 0.0206, 0.7113, 0.9174], ["Mg", 0.0217, 0.6518, 0.7932], ["Mg", 0.4919, 0.7264, 0.6352], ["Sr", 0.6171, 0.9416, 0.7763], ["O", 0.3388, 0.1856, 0.6944], ["O", 0.1583, 0.3197, 0.9628], ["Sr", 0.6902, 0.6181, 0.9381], ["Sr", 0.6931, 0.1561, 0.6194], ["O", 0.3587, 0.4586, 0.7185], ["O", 0.7804, 0.4375, 0.6395], ["O", 0.4872, 0.3392, 0.8242], ["O", 0.2363, 0.9117, 0.8679], ["O", 0.833, 0.6193, 0.7837], ["Mg", 0.2643, 0.7467, 0.6697], ["N", 0.8092, 0.6654, 0.5956], ["O", 0.3074, 0.4177, 0.9132], ["Sr", 0.8278, 0.1951, 0.7112], ["O", 0.9316, 0.8966, 0.6434], ["N", 0.27, 0.0455, 0.7575], ["O", 0.7085, 0.7835, 0.8039], ["Mg", 0.1695, 0.4263, 0.888], ["O", 0.8597, 0.9601, 0.9109], ["O", 0.0395, 0.2819, 0.7356], ["N", 0.1845, 0.2798, 0.8619], ["O", 0.0316, 0.0347, 0.5903], ["O", 0.8984, 0.6285, 0.8451], ["O", 0.4942, 0.0124, 0.591], ["Mg", 0.4696, 0.3799, 0.7055], ["Mg", 0.3183, 0.491, 0.9484], ["Mg", 0.0657, 0.8229, 0.842], ["O", 0.6286, 0.1852, 0.676], ["Mg", 0.0747, 0.8855, 0.9403], ["Mg", 0.6421, 0.1754, 0.9478], ["N", 0.1546, 0.8508, 0.8068]]}, "definitions": "The barrier for holes is the channel's valence edge less the insulator's, and that for electrons is the insulator's conduction edge less the channel's. By our own rule, the glass's valence edge passes over one filled level for every 20 anions, which in oxides usually puts it 0.2 to 0.7 eV under the highest, and with nitrogen can put it further. Its conduction edge passes over up to as many empty levels that are spread over fewer than ten atoms.", "run_times": ["r²SCAN and HSE06 on the channel's crystal (4 atoms): 11 s on 16 vCPUs (Intel Xeon).", "melt, quench and vibrations of the glass with PET-MAD, 6 runs (121 atoms): 2,590 to 3,122 s each on 4 vCPUs (AMD EPYC).", "r²SCAN relaxation of the glass in the DFT code, 6 runs (121 atoms): 208 to 707 s each on 16 vCPUs (Intel Xeon).", "levels of the glass in the DFT code, once with HSE06 and twice with dielectric-dependent PBE0, 6 runs (121 atoms): 624 to 1,468 s each on 16 vCPUs (Intel Xeon).", "melt and quench of the insulator on the channel with PET-MAD, 10 runs (303 atoms): 765 to 2,216 s each on 16 vCPUs (AMD EPYC, Intel Xeon).", "r²SCAN relaxation of the stack in the DFT code, 10 runs (393 atoms): 577 to 1,870 s each on 16 vCPUs (Intel Xeon)."]}